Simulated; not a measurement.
{"formula": "CoRh2Se2", "space_group": "Ibam", "property": "orbital make-up of the electronic states", "method": {"name": "r²SCAN, with Löwdin's projections of the states", "program": "our DFT code", "known_error": "In our tests on 61 crystals, our DFT code and VASP agreed within 0.05 eV on a centre and 1 point on a share nine times in ten, but another choice of orbitals often changes a share by 10 to 60% of itself, and typically moves a centre by 0.1 eV, or by 0.3 for an early metal's d and 0.7 for a metal's p."}, "notes": ["Our DFT code projects the states on free atoms' orbitals, made orthogonal by Löwdin's method, and our own script averages over energy, so counts and shares are approximate.", "A shell's centre is the mean energy of the middle 80% of its filled states, over all its element's atoms, and its marks are the means around their 10% and 90% points. Its count includes its share of the bonds, so a formally empty shell has one too.", "Energies are from the Fermi level, and states are counted down to −12 eV, or −17 for Se 4p. A shell may have gaps between its marks, so its centre is a mean and needn't be a level. Weight in a distant band can pull a mark far out, and the centre too.", "Densities of states are of both spins, and are converged to about 5%, except beside narrow peaks and in dips. Those at the Fermi level are averaged over about 0.1 eV, so beside a steep edge they take in its tail.", "The rest of the states lies in shells that aren't named, such as most elements' outer s, or in no orbital, as between the atoms. Most metals' empty p shells aren't projected on, so their neighbours' counts and shares take in part of that weight.", "These states are calculated without spin–orbit coupling, which would split Se 4p.", "The remaining notes are on the crystal's structure and ground state.", "r²SCAN can give a metal moments that are too large, or that the real one lacks, and can choose the wrong order.", "r²SCAN puts the magnetic metals Cr, Fe and Co too low in energy beside many of their compounds, so this crystal's energy above the hull may be too high."], "values": {"filled_shells": {"Co 3d": {"electrons_per_atom": 7.9, "centre_eV": -2.13, "lower_mark_eV": -4.7, "upper_mark_eV": -0.6}, "Rh 4d": {"electrons_per_atom": 8.3, "centre_eV": -2.52, "lower_mark_eV": -5.5, "upper_mark_eV": -0.8}, "Se 4p": {"electrons_per_atom": 4.2, "centre_eV": -5.41, "lower_mark_eV": -7.2, "upper_mark_eV": -1.7}}, "states_at_the_fermi_level_per_eV_per_atom": 0.44, "mean_states_per_eV_per_atom_in_ranges_from_the_fermi_level": {"−1.5 to 0 eV": 1.16, "−0.3 to 0 eV": 0.47, "0 to 0.3 eV": 0.6, "0 to 1.5 eV": 0.58}, "shares_at_the_fermi_level_percent": {"Rh 4d": 51, "Co 3d": 25, "Se 4p": 16, "the rest": 7}, "states_at_the_fermi_level_per_eV_per_atom_of_its_element": {"Co 3d": 0.56, "Rh 4d": 0.57, "Se 4p": 0.18}}, "structure": {"cell": {"a": 5.878, "b": 10.387, "c": 4.912}, "sites": [["Co", "4a", 0, 0, 0.25], ["Rh", "8j", 0.1251, 0.3874, 0], ["Se", "8j", 0.2228, 0.1479, 0]], "relaxed_in": "r²SCAN", "starting_structure": "a calculated one from the Alexandria database"}, "ground_state": {"method": "r²SCAN", "program": "our DFT code", "energy_above_hull_meV_per_atom": 153, "magnetic_order": "antiferromagnetic"}, "notes_on_the_results": {"notes": ["Within 1.5 eV of the Fermi level the density of states, per eV and atom and averaged over about 0.1 eV, is highest (1.82) at −1.25 eV. It stays above half of that from −2.73 to −0.43 eV, which reaches beyond those 1.5 eV. Within 1.5 eV of the Fermi level it is lowest (0.43) at −0.05 eV."]}, "run_times": {"this_property": ["Our DFT code, r²SCAN single point with density of states (20 atoms, 168 k-points, 1,078-point k-mesh for the density of states, spin-polarised): 6.1 min on 16 vCPUs (Intel Xeon)."]}}